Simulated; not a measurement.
{"material": "amorphous Zn₀.₈Ti₀.₂O₁.₂ on GaN", "family": "amorphous insulators on GaN and silicon carbide", "design": {"channel": "GaN", "host": "Zn", "guest": "Ti", "share": 0.2, "nitrogen": 0}, "what": "one cell of amorphous Zn₀.₈Ti₀.₂O₁.₂", "formula": "Ti12Zn48O72", "method": "Quenched from the melt with the learned potential PET-MAD, which also gave the vibrations, and relaxed with its cell in r²SCAN (our DFT code). The gap with vibrations is from one snapshot, so its difference from the gap at rest is noisy. A gap is at Γ. It passes over one filled level for every 20 anions, and up to as many empty ones that are spread over fewer than ten atoms. The optical permittivity is from r²SCAN in VASP.", "check_against_measurements": {"summary": "Barriers for holes were compared with 18 photoemission values from three groups, mostly of simple oxides on GaN. A change of insulator within one group's values was 0.63 eV off, against 1.03 eV for predicting no change, but among the metal oxides alone it was hardly better than predicting no change. Barriers for electrons failed the same check (1.6 eV off, no better than no change), and oxynitrides, the interface's own dipole and the other properties are unchecked.", "properties": {"barrier for holes": {"bar": "missed, with an error in a change of 0.63 eV, where 0.5 was allowed and predicting no change gives 1.03", "least_change_taken_as_resolved": "0.65 eV"}}, "failed": {"barrier for electrons": "an error in a change of 1.63 eV, against a bar of 0.50 and 1.60 for predicting no change"}}, "known_limit": "Against 12 measured cases on GaN and SiC, ten of this method's conduction edges were within about 0.8 eV, as often high as low. MgO's was about 3 eV too low, and that of an oxide of Al and Ti 1.5 eV too high. So a change in the barrier for electrons between insulators was no better than predicting none.", "caveats": ["By our own rule, a cell is partly crystallised if its cations' strongest Bragg peak is over half a perfect crystal's. Glassy ones have 0.15 to 0.4 of it, and some lie between.", "The hybrid's gaps of these glasses can miss those of real films by about 2 eV either way. Silica's is 9.9 eV against a measured 8.9 (Afanas'ev and Stesmans, 2000), and MgO's barriers on GaN are 2.3 eV for holes and 0.1 for electrons, against a measured 1.2 and 2.8 (Supardan and colleagues, 2019)."], "quench_ps": 15.9, "partly_crystallised": false, "density_g_cm3": 5.003, "optical_permittivity_zz": 4.201, "gap_ev": {"r2scan": 2.232, "hse06": 3.442, "dielectric_dependent_pbe0": 4.058, "dielectric_dependent_pbe0_with_vibrations": 3.899}, "cations": {"Ti": {"anions_around": 5.167, "median_bond_angstrom": 1.882}, "Zn": {"anions_around": 4.083, "median_bond_angstrom": 1.991}}, "largest_force_left_ev_angstrom": 0.037, "structure_from_learned_potential": {"lattice_angstrom": [[11.761, 0.0, 0.0], [0.0, 11.761, 0.0], [0.0, 0.0, 11.761]], "sites_fractional": [["Zn", 0.415, 0.3326, 0.9388], ["O", 0.4576, 0.6934, 0.3828], ["Ti", 0.9682, 0.9144, 0.882], ["O", 0.8458, 0.38, 0.1202], ["O", 0.221, 0.8639, 0.7126], ["O", 0.785, 0.4556, 0.3553], ["Zn", 0.5918, 0.8801, 0.1174], ["O", 0.3561, 0.2683, 0.5758], ["O", 0.2981, 0.4997, 0.5556], ["Ti", 0.6057, 0.9681, 0.5972], ["Zn", 0.8736, 0.1912, 0.9527], ["O", 0.1038, 0.9759, 0.9127], ["Zn", 0.9964, 0.4025, 0.0828], ["Zn", 0.8648, 0.9362, 0.6176], ["Zn", 0.2435, 0.9474, 0.1696], ["Zn", 0.7291, 0.7604, 0.7576], ["Ti", 0.8093, 0.3114, 0.7611], ["O", 0.0412, 0.0567, 0.3133], ["O", 0.319, 0.9461, 0.3147], ["Zn", 0.3052, 0.5102, 0.1566], ["O", 0.2229, 0.1084, 0.1576], ["Zn", 0.6053, 0.6261, 0.0098], ["Ti", 0.1275, 0.3641, 0.8469], ["Ti", 0.9693, 0.133, 0.4203], ["Ti", 0.122, 0.9591, 0.6394], ["O", 0.328, 0.0603, 0.8211], ["O", 0.1042, 0.8548, 0.2248], ["Zn", 0.23, 0.1816, 0.5142], ["O", 0.6113, 0.6929, 0.6656], ["O", 0.8444, 0.9239, 0.2807], ["O", 0.236, 0.7345, 0.4969], ["Zn", 0.3814, 0.5495, 0.8847], ["O", 0.7167, 0.9299, 0.7075], ["O", 0.0724, 0.2318, 0.4809], ["Zn", 0.8331, 0.6735, 0.4345], ["O", 0.4189, 0.1778, 0.998], ["O", 0.4823, 0.8845, 0.6803], ["O", 0.4698, 0.1112, 0.3633], ["O", 0.8556, 0.5839, 0.5658], ["Zn", 0.8101, 0.756, 0.01], ["Zn", 0.1457, 0.5994, 0.9797], ["Zn", 0.6338, 0.1142, 0.33], ["Zn", 0.3669, 0.0078, 0.6693], ["O", 0.8435, 0.2057, 0.3652], ["O", 0.6074, 0.7434, 0.8813], ["Zn", 0.5056, 0.3586, 0.2042], ["Zn", 0.2386, 0.8865, 0.4392], ["Zn", 0.564, 0.1842, 0.7533], ["O", 0.4823, 0.3644, 0.3686], ["O", 0.8717, 0.0326, 0.8826], ["O", 0.0687, 0.6352, 0.1336], ["O", 0.742, 0.4512, 0.7552], ["O", 0.5712, 0.056, 0.8635], ["O", 0.1001, 0.3143, 0.1742], ["Zn", 0.7672, 0.5072, 0.1868], ["Zn", 0.3808, 0.756, 0.0462], ["Zn", 0.0636, 0.7213, 0.5185], ["O", 0.6072, 0.5304, 0.5044], ["O", 0.6017, 0.494, 0.2378], ["O", 0.8644, 0.7625, 0.846], ["O", 0.4031, 0.8538, 0.9001], ["Zn", 0.5232, 0.1336, 0.1206], ["O", 0.116, 0.3699, 0.691], ["Zn", 0.3189, 0.1249, 0.2979], ["O", 0.7209, 0.191, 0.6865], ["Zn", 0.7107, 0.5558, 0.6342], ["Zn", 0.3226, 0.6154, 0.4218], ["Zn", 0.1736, 0.1097, 0.8475], ["O", 0.2413, 0.5343, 0.2991], ["Zn", 0.4886, 0.2148, 0.4919], ["Zn", 0.9926, 0.8808, 0.3425], ["O", 0.2364, 0.8322, 0.0549], ["O", 0.0627, 0.4657, 0.9449], ["Ti", 0.7266, 0.8714, 0.3709], ["O", 0.0951, 0.6376, 0.6581], ["O", 0.2847, 0.4174, 0.8404], ["O", 0.2594, 0.2627, 0.362], ["O", 0.99, 0.8908, 0.7188], ["O", 0.0524, 0.469, 0.4257], ["O", 0.735, 0.2719, 0.8947], ["O", 0.6303, 0.2227, 0.1998], ["O", 0.524, 0.4962, 0.9503], ["Zn", 0.1219, 0.3487, 0.3366], ["O", 0.9012, 0.1357, 0.107], ["Zn", 0.339, 0.3869, 0.4411], ["Zn", 0.0849, 0.5961, 0.3025], ["Zn", 0.2479, 0.2551, 0.0879], ["Zn", 0.1305, 0.488, 0.5756], ["O", 0.3778, 0.6597, 0.7625], ["O", 0.4936, 0.3252, 0.7881], ["O", 0.097, 0.7394, 0.9068], ["O", 0.7263, 0.9083, 0.029], ["O", 0.1638, 0.2431, 0.9373], ["Ti", 0.7656, 0.196, 0.5358], ["Zn", 0.0184, 0.2392, 0.6469], ["O", 0.5214, 0.7291, 0.1199], ["Ti", 0.4365, 0.0294, 0.93], ["O", 0.6513, 0.2851, 0.4777], ["O", 0.8123, 0.84, 0.4988], ["Ti", 0.0832, 0.7847, 0.0935], ["O", 0.0681, 0.8994, 0.5012], ["O", 0.9018, 0.0841, 0.5539], ["O", 0.7055, 0.7224, 0.333], ["Ti", 0.4887, 0.7691, 0.7849], ["Zn", 0.2267, 0.855, 0.8806], ["O", 0.5121, 0.0933, 0.6199], ["O", 0.5756, 0.8718, 0.4768], ["Zn", 0.3572, 0.3836, 0.6892], ["O", 0.954, 0.2819, 0.8245], ["O", 0.3709, 0.3682, 0.1074], ["Zn", 0.0009, 0.7013, 0.7718], ["O", 0.1046, 0.1044, 0.6966], ["O", 0.4645, 0.9841, 0.0846], ["Zn", 0.5534, 0.7, 0.5116], ["Zn", 0.4741, 0.9331, 0.3554], ["Zn", 0.2558, 0.7, 0.6592], ["Zn", 0.8058, 0.249, 0.2048], ["Zn", 0.5623, 0.6553, 0.264], ["O", 0.948, 0.8575, 0.0425], ["Zn", 0.0575, 0.1453, 0.173], ["O", 0.9878, 0.707, 0.3758], ["Zn", 0.7135, 0.9792, 0.8769], ["O", 0.8702, 0.3144, 0.5931], ["O", 0.2568, 0.0204, 0.5478], ["Zn", 0.8476, 0.9774, 0.1254], ["Ti", 0.632, 0.4308, 0.3961], ["O", 0.6186, 0.9506, 0.2691], ["O", 0.7529, 0.6251, 0.0759], ["O", 0.3049, 0.6038, 0.0219], ["Zn", 0.8956, 0.4449, 0.4813], ["O", 0.6917, 0.0554, 0.4822], ["Zn", 0.6252, 0.4056, 0.8642]]}, "structure_after_r2scan": {"lattice_angstrom": [[11.918, 0.112, -0.224], [0.112, 11.864, 0.219], [-0.224, 0.219, 11.428]], "sites_fractional": [["Zn", 0.4072, 0.3191, 0.9347], ["O", 0.4559, 0.6937, 0.3805], ["Ti", 0.9818, 0.9091, 0.8866], ["O", 0.8454, 0.3878, 0.1208], ["O", 0.2252, 0.8648, 0.711], ["O", 0.7785, 0.4555, 0.3649], ["Zn", 0.5958, 0.8793, 0.1163], ["O", 0.3529, 0.2675, 0.5708], ["O", 0.2997, 0.4978, 0.5559], ["Ti", 0.603, 0.9702, 0.5956], ["Zn", 0.8791, 0.1752, 0.9433], ["O", 0.1113, 0.9807, 0.9151], ["Zn", 0.987, 0.4026, 0.0655], ["Zn", 0.8639, 0.9359, 0.6249], ["Zn", 0.2918, 0.9633, 0.1442], ["Zn", 0.731, 0.7607, 0.7621], ["Ti", 0.7995, 0.3076, 0.764], ["O", 0.0349, 0.0522, 0.3125], ["O", 0.3248, 0.9513, 0.3129], ["Zn", 0.3069, 0.5061, 0.16], ["O", 0.2171, 0.1082, 0.1517], ["Zn", 0.6155, 0.6273, 0.0138], ["Ti", 0.1459, 0.3768, 0.8435], ["Ti", 0.9592, 0.1274, 0.4162], ["Ti", 0.1251, 0.9608, 0.6337], ["O", 0.3319, 0.0641, 0.8123], ["O", 0.1233, 0.8422, 0.2568], ["Zn", 0.2175, 0.1891, 0.5261], ["O", 0.6141, 0.6934, 0.6678], ["O", 0.8411, 0.9231, 0.2861], ["O", 0.2336, 0.7335, 0.4934], ["Zn", 0.3919, 0.5472, 0.8923], ["O", 0.7163, 0.9293, 0.7089], ["O", 0.0564, 0.2308, 0.4743], ["Zn", 0.8348, 0.6757, 0.4434], ["O", 0.4217, 0.169, 0.0003], ["O", 0.481, 0.8879, 0.6761], ["O", 0.4688, 0.1241, 0.3287], ["O", 0.8565, 0.58, 0.5784], ["Zn", 0.8236, 0.7583, 0.0189], ["Zn", 0.1436, 0.607, 0.9841], ["Zn", 0.6465, 0.1252, 0.3283], ["Zn", 0.366, 0.0119, 0.6562], ["O", 0.8308, 0.1964, 0.3558], ["O", 0.6117, 0.749, 0.8846], ["Zn", 0.512, 0.36, 0.194], ["Zn", 0.2236, 0.8807, 0.4139], ["Zn", 0.5572, 0.1838, 0.7453], ["O", 0.4738, 0.3715, 0.3628], ["O", 0.876, 0.0205, 0.8812], ["O", 0.0817, 0.6401, 0.1414], ["O", 0.7352, 0.4472, 0.763], ["O", 0.5708, 0.0523, 0.8599], ["O", 0.0891, 0.3097, 0.1679], ["Zn", 0.7716, 0.5087, 0.1978], ["Zn", 0.3841, 0.7504, 0.0476], ["Zn", 0.0663, 0.723, 0.5197], ["O", 0.6018, 0.5232, 0.51], ["O", 0.6002, 0.4957, 0.2353], ["O", 0.8707, 0.7612, 0.8495], ["O", 0.4033, 0.8537, 0.8998], ["Zn", 0.4994, 0.1288, 0.15], ["O", 0.1099, 0.3677, 0.6887], ["Zn", 0.2973, 0.118, 0.3127], ["O", 0.7135, 0.1894, 0.6872], ["Zn", 0.71, 0.5564, 0.6381], ["Zn", 0.3267, 0.6187, 0.4264], ["Zn", 0.1791, 0.1135, 0.846], ["O", 0.2476, 0.525, 0.3068], ["Zn", 0.4769, 0.2211, 0.4714], ["Zn", 0.9879, 0.8759, 0.3399], ["O", 0.2435, 0.8328, 0.0662], ["O", 0.0706, 0.4712, 0.9412], ["Ti", 0.7241, 0.8724, 0.3759], ["O", 0.1011, 0.6363, 0.6651], ["O", 0.2936, 0.4252, 0.8335], ["O", 0.2461, 0.2605, 0.3595], ["O", 0.998, 0.8921, 0.7203], ["O", 0.0492, 0.4663, 0.4262], ["O", 0.7324, 0.2612, 0.9003], ["O", 0.6278, 0.2289, 0.1883], ["O", 0.5357, 0.4968, 0.9606], ["Zn", 0.1008, 0.3386, 0.336], ["O", 0.898, 0.1333, 0.1055], ["Zn", 0.3241, 0.3927, 0.4215], ["Zn", 0.0858, 0.5909, 0.3093], ["Zn", 0.2391, 0.2628, 0.0996], ["Zn", 0.1359, 0.4913, 0.5769], ["O", 0.385, 0.6614, 0.7647], ["O", 0.4944, 0.3246, 0.7889], ["O", 0.0979, 0.7511, 0.9093], ["O", 0.7301, 0.9053, 0.0322], ["O", 0.1758, 0.2489, 0.9301], ["Ti", 0.7629, 0.194, 0.5369], ["Zn", 0.0093, 0.2387, 0.6533], ["O", 0.5284, 0.7306, 0.1187], ["Ti", 0.4395, 0.0285, 0.9267], ["O", 0.6451, 0.2759, 0.4649], ["O", 0.8119, 0.8361, 0.5087], ["Ti", 0.0982, 0.7917, 0.1159], ["O", 0.0646, 0.8961, 0.5005], ["O", 0.8984, 0.0841, 0.5583], ["O", 0.7003, 0.7255, 0.3422], ["Ti", 0.4899, 0.7721, 0.7862], ["Zn", 0.2295, 0.8562, 0.8834], ["O", 0.5076, 0.0958, 0.6058], ["O", 0.5758, 0.8746, 0.4743], ["Zn", 0.3708, 0.3886, 0.6772], ["O", 0.9451, 0.2718, 0.8213], ["O", 0.3664, 0.3656, 0.1018], ["Zn", 0.0014, 0.7027, 0.7709], ["O", 0.1113, 0.1083, 0.6879], ["O", 0.4535, 0.9747, 0.0898], ["Zn", 0.5536, 0.7028, 0.5117], ["Zn", 0.4795, 0.9456, 0.3479], ["Zn", 0.2573, 0.7041, 0.663], ["Zn", 0.7957, 0.2489, 0.1837], ["Zn", 0.5629, 0.6534, 0.2679], ["O", 0.9595, 0.8595, 0.0575], ["Zn", 0.0556, 0.1399, 0.1681], ["O", 0.9824, 0.7014, 0.3773], ["Zn", 0.7164, 0.9794, 0.8761], ["O", 0.8604, 0.311, 0.5916], ["O", 0.2482, 0.0219, 0.5342], ["Zn", 0.8472, 0.978, 0.1261], ["Ti", 0.6263, 0.43, 0.3975], ["O", 0.6222, 0.961, 0.2649], ["O", 0.7617, 0.6315, 0.0868], ["O", 0.3065, 0.6044, 0.022], ["Zn", 0.8961, 0.4479, 0.4887], ["O", 0.6917, 0.0523, 0.4835], ["Zn", 0.6256, 0.3964, 0.8788]]}, "run_times": ["r²SCAN and HSE06 on the channel's crystal in our DFT code (4 atoms): 11 s on 16 vCPUs (Intel Xeon).", "melt, quench and vibrations of the glass with PET-MAD, 6 runs (132 atoms): 2,173 to 2,420 s each on 4 vCPUs (AMD EPYC).", "r²SCAN relaxation of the glass in our DFT code, 6 runs (132 atoms): 250 to 1,624 s each on 16 vCPUs (AMD EPYC, Intel Xeon).", "levels of the glass in our DFT code, once with HSE06 and twice with dielectric-dependent PBE0, 6 runs (132 atoms): 538 to 2,288 s each on 16 vCPUs (AMD EPYC, Intel Xeon).", "melt and quench of the insulator on the channel with PET-MAD, 10 runs (309 atoms): 741 to 1,540 s each on 16 vCPUs (AMD EPYC, Intel Xeon).", "r²SCAN relaxation of the stack in our DFT code, 10 runs (399 atoms): 475 to 1,483 s each on 16 vCPUs (AMD EPYC, Intel Xeon)."]}